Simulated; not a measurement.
{"material": "Pt(111) on AlF₃(10−10) (rhombohedral trifluoride structure)", "family": "metal films on oxides and halides", "design": {"metal": "Pt(111)", "substrate": "AlF3(10-10)"}, "interface": "Pt(111) on AlF₃(10−10) (rhombohedral trifluoride structure)", "metal_structure": "fcc", "model": "A clean film on a clean face, at 0 K. It is strained to a common cell with at least six of its atoms to a layer, and never to a smaller one or a multiple of that, even where the two lattices match, so it usually meets the face at many different sites. The work of adhesion is the work to part them, or twice the metal's surface energy if that is less. The contact angle follows from it by the Young–Dupré equation.", "method": "r²SCAN+rVV10 with PAW at 450 eV, in the DFT code. The learned potential PET-MAD searched for the face's reconstruction and the film's placing, and DFT relaxed the lowest that it found, with the ceramic's lower half held and the film's outer layers rigid. There is no dipole correction. Each material's crystal and surface energy, and an insulator's band edges, were calculated once beforehand, and aren't among this design's timed runs.", "check_against_measurements": {"summary": "The work of adhesion was compared with published wetting, mostly read at second hand (Harding 1970, Ogino 1973, Li 1992, Gladkikh 2015, and others). Nearly all is of liquid drops, whose works were divided by 0.78, the median ratio of the liquids' measured tensions to the calculated surface energies. On 46 pairs, changes were 0.73 J/m² off, against 0.84 for predicting none, but changes of substrate alone were no better than predicting none, and Fe, Co and Ni on silica came out about 1 J/m² too low. So the least change is supported only for a change of metal. A single contact angle, fitted to all pairs, does better, at 0.60. Pairs that reacted in the laboratory were left out, though some are allowed here, such as Ti on MgO. The angle was not scored, and the height and the barrier are unchecked. Three pairs that were found later, on Y₂O₃ and BaTiO₃, were missed by 0.4 to 0.6 J/m², and leave those figures nearly as they are. Only 16 of the listed crystals were compared, so the rest are unchecked, as are films of Sb, Bi and compounds.", "properties": {"work of adhesion": {"bar": "missed, with an error in a change of 0.73 J/m² where at most 0.45 was allowed, and 73% of signs right where 80% were needed", "least_change_taken_as_resolved": "0.8 J/m²"}}, "failed": {"a work of adhesion's change between two substrates": "an error in a change of 0.68 J/m², against a bar of 0.45 and 0.60 for predicting no change"}}, "work_of_adhesion_J_per_m2": 0.23, "work_to_part_J_per_m2": 0.23, "work_to_part_before_sides_relax_J_per_m2": 0.23, "work_to_part_by_PET_MAD_J_per_m2": 0.1, "given_back_as_sides_relax_J_per_m2": {"film": 0.0, "ceramic": 0.01}, "contact_angle_degrees": 153, "metal_surface_energy_J_per_m2": 2.1, "ceramic_surface_energy_mean_of_both_faces_J_per_m2": 1.28, "first_layer_above_highest_ceramic_atom_angstrom": 2.73, "first_layer_to_nearest_ceramic_atom": {"Pt–F": {"least_angstrom": 2.83, "mean_angstrom": 3.48, "film_atoms": 18, "film_atoms_near_the_least": 4, "near_means_within_angstrom": 0.35}, "Pt–Al": {"least_angstrom": 4.07, "mean_angstrom": 4.68, "film_atoms": 18, "film_atoms_near_the_least": 6, "near_means_within_angstrom": 0.35}}, "in_the_top_angstrom_of_a_cell_of_the_bare_face": "2 F", "area_angstrom2": 120.0, "film_principal_strains": [-0.0, -0.0013], "angle_as_laid_between_film_shortest_in_plane_bond_and_face_shortest_repeat_degrees": 30.0, "k_mesh": [5, 1, 1], "electron_barrier_with_HSE06_edges_eV": 3.39, "ceramic_HSE06_gap_on_its_mesh_eV": 10.71, "barrier_range_over_the_middle_atoms_eV": 0.57, "barrier_definition": "The bulk's HSE06 conduction edge, lined up on the electrostatic potential at the slab's middle atoms, less the slab's r²SCAN+rVV10 Fermi level. The range is the span of those atoms' line-ups. That span is between single sites of a thin, relaxed slab, and isn't the mean's error. In 173 test designs the innermost atoms alone moved the mean by at most about 0.25 eV.", "bulk_HSE06_and_r2SCAN_edges_seconds_on_16_CPUs": 45, "crystals": ["AlF₃ is indexed in R-3c, with a = 4.802 Å, c = 12.491 Å, as DFT relaxed it. It started from the Crystallography Open Database's entry 1000467, which PET-MAD relaxed first."], "structure_relaxed_by_PET_MAD": {"cell_angstrom": [[-1.723, 4.482, 0.0], [-23.319, -8.964, 0.0], [0.0, 0.0, 29.816]], "elements": ["F", "F", "F", "F", "F", "F", "Al", "Al", "Al", "Al", "F", "F", "F", "F", "F", "F", "F", "F", "F", "F", "F", "F", "Al", "Al", "Al", "Al", "F", "F", "F", "F", "F", "F", "F", "F", "F", "F", "F", "F", "Al", "Al", "Al", "Al", "F", "F", "F", "F", "F", "F", "F", "F", "F", "F", "F", "F", "Al", "Al", "Al", "Al", "F", "F", "F", "F", "F", "F", "F", "F", "F", "F", "F", "F", "Al", "Al", "Al", "Al", "F", "F", "F", "F", "F", "F", "F", "F", "F", "F", "F", "F", "Al", "Al", "Al", "Al", "F", "F", "F", "F", "F", "F", "Pt", "Pt", "Pt", "Pt", "Pt", "Pt", "Pt", "Pt", "Pt", "Pt", "Pt", "Pt", "Pt", "Pt", "Pt", "Pt", "Pt", "Pt", "Pt", "Pt", "Pt", "Pt", "Pt", "Pt", "Pt", "Pt", "Pt", "Pt", "Pt", "Pt", "Pt", "Pt", "Pt", "Pt", "Pt", "Pt", "Pt", "Pt", "Pt", "Pt", "Pt", "Pt", "Pt", "Pt", "Pt", "Pt", "Pt", "Pt", "Pt", "Pt", "Pt", "Pt", "Pt", "Pt", "Pt", "Pt", "Pt", "Pt", "Pt", "Pt", "Pt", "Pt", "Pt", "Pt", "Pt", "Pt", "Pt", "Pt", "Pt", "Pt", "Pt", "Pt"], "positions_angstrom": [[-9.545, -3.097, 5.5], [-21.205, -7.579, 5.5], [-5.054, 2.615, 5.503], [-16.714, -1.867, 5.503], [-7.877, 0.176, 6.797], [-19.537, -4.306, 6.797], [-4.026, -1.445, 6.904], [-15.685, -5.927, 6.904], [-11.508, 0.614, 6.903], [-23.168, -3.868, 6.903], [-1.625, 1.316, 6.797], [-13.285, -3.166, 6.797], [-11.884, -1.04, 6.922], [-23.544, -5.522, 6.922], [-5.413, -0.468, 6.921], [-17.072, -4.95, 6.921], [-6.192, 1.727, 7.905], [-17.852, -2.755, 7.905], [-10.993, -3.19, 7.902], [-22.653, -7.672, 7.902], [-3.051, -0.632, 8.058], [-14.711, -5.113, 8.058], [-0.953, 2.166, 8.077], [-12.613, -2.316, 8.077], [-6.809, -0.006, 8.078], [-18.469, -4.488, 8.078], [-10.241, 0.665, 8.059], [-21.901, -3.817, 8.059], [-7.124, -1.751, 8.369], [-18.784, -6.233, 8.369], [-2.355, 3.25, 8.37], [-14.015, -1.231, 8.37], [-1.512, 0.986, 9.309], [-13.172, -3.496, 9.309], [-8.015, 0.495, 9.309], [-19.675, -3.987, 9.309], [-11.724, -1.414, 9.477], [-23.383, -5.896, 9.477], [-7.773, -2.988, 9.477], [-19.433, -7.47, 9.477], [-1.943, -0.747, 9.477], [-13.603, -5.229, 9.477], [-5.545, -0.08, 9.477], [-17.205, -4.562, 9.477], [-4.12, 2.014, 9.749], [-15.78, -2.468, 9.749], [-9.263, -2.014, 9.749], [-20.922, -6.496, 9.749], [-10.154, 0.209, 10.596], [-21.813, -4.274, 10.596], [-3.292, -0.231, 10.594], [-14.952, -4.713, 10.595], [-7.015, -2.145, 10.936], [-18.675, -6.632, 10.942], [-4.802, 0.741, 10.832], [-16.465, -3.742, 10.833], [-10.624, -1.525, 10.833], [-22.284, -6.009, 10.832], [-2.543, 3.621, 10.942], [-14.202, -0.86, 10.94], [-11.027, -3.256, 11.053], [-22.692, -7.74, 11.052], [-6.26, 1.759, 11.044], [-17.926, -2.73, 11.052], [-5.424, -0.478, 11.994], [-17.085, -4.962, 11.995], [-11.905, -1.038, 11.992], [-23.562, -5.521, 11.993], [-4.052, 1.593, 12.257], [-15.717, -2.89, 12.258], [-23.236, -8.916, 12.301], [-11.578, -4.431, 12.298], [-7.454, 2.258, 12.292], [-19.118, -2.224, 12.302], [-9.506, -1.649, 12.268], [-21.157, -6.141, 12.257], [-8.047, 0.511, 12.426], [-19.724, -3.965, 12.46], [-1.534, 0.931, 12.468], [-13.193, -3.541, 12.45], [-2.376, 3.252, 13.491], [-14.043, -1.225, 13.485], [-7.141, -1.786, 13.477], [-18.8, -6.254, 13.492], [-10.915, -3.604, 13.613], [-22.565, -8.088, 13.611], [-8.529, -0.809, 13.386], [-20.206, -5.302, 13.397], [-2.788, 1.605, 13.403], [-14.444, -2.874, 13.392], [-6.409, 2.084, 13.607], [-18.068, -2.394, 13.615], [-3.081, 0.761, 14.774], [-14.719, -3.729, 14.761], [-9.268, -0.323, 14.763], [-20.988, -4.874, 14.768], [-19.091, 0.488, 17.47], [-16.946, -1.258, 17.483], [-21.674, -0.515, 17.499], [-19.52, -2.255, 17.475], [-24.277, -1.508, 17.478], [-22.122, -3.252, 17.492], [-26.866, -2.504, 17.492], [-24.706, -4.245, 17.472], [-29.465, -3.501, 17.49], [-27.302, -5.244, 17.49], [-32.052, -4.497, 17.482], [-29.896, -6.241, 17.469], [-34.649, -5.503, 17.498], [-32.482, -7.236, 17.494], [-37.238, -6.487, 17.473], [-35.085, -8.238, 17.476], [-39.825, -7.478, 17.497], [-37.664, -9.221, 17.482], [-17.952, -2.519, 19.787], [-17.522, 0.22, 19.793], [-20.545, -3.505, 19.791], [-20.111, -0.773, 19.782], [-23.136, -4.511, 19.788], [-22.703, -1.768, 19.792], [-25.726, -5.501, 19.784], [-25.289, -2.767, 19.786], [-28.318, -6.5, 19.784], [-27.885, -3.757, 19.796], [-30.906, -7.497, 19.789], [-30.472, -4.762, 19.785], [-33.504, -8.487, 19.79], [-33.066, -5.749, 19.791], [-36.09, -9.491, 19.788], [-35.656, -6.749, 19.785], [-38.682, -10.483, 19.782], [-38.247, -7.745, 19.791], [-18.531, -1.029, 22.05], [-16.374, -2.772, 22.05], [-21.122, -2.025, 22.05], [-18.965, -3.768, 22.05], [-23.713, -3.021, 22.05], [-21.556, -4.764, 22.05], [-26.304, -4.017, 22.05], [-24.147, -5.76, 22.05], [-28.895, -5.013, 22.05], [-26.738, -6.756, 22.05], [-31.486, -6.009, 22.05], [-29.329, -7.752, 22.05], [-34.077, -7.005, 22.05], [-31.92, -8.748, 22.05], [-36.668, -8.001, 22.05], [-34.511, -9.744, 22.05], [-39.259, -8.996, 22.05], [-37.102, -10.74, 22.05], [-19.105, 0.465, 24.316], [-16.948, -1.278, 24.316], [-21.696, -0.531, 24.316], [-19.539, -2.274, 24.316], [-24.287, -1.527, 24.316], [-22.13, -3.27, 24.316], [-26.878, -2.523, 24.316], [-24.721, -4.266, 24.316], [-29.469, -3.519, 24.316], [-27.312, -5.262, 24.316], [-32.06, -4.515, 24.316], [-29.903, -6.258, 24.316], [-34.651, -5.511, 24.316], [-32.494, -7.254, 24.316], [-37.242, -6.507, 24.316], [-35.085, -8.25, 24.316], [-39.833, -7.503, 24.316], [-37.676, -9.246, 24.316]]}, "structure_relaxed_by_DFT": {"cell_angstrom": [[-1.723, 4.482, 0.0], [-23.319, -8.964, 0.0], [0.0, 0.0, 29.816]], "elements": ["F", "F", "F", "F", "F", "F", "Al", "Al", "Al", "Al", "F", "F", "F", "F", "F", "F", "F", "F", "F", "F", "F", "F", "Al", "Al", "Al", "Al", "F", "F", "F", "F", "F", "F", "F", "F", "F", "F", "F", "F", "Al", "Al", "Al", "Al", "F", "F", "F", "F", "F", "F", "F", "F", "F", "F", "F", "F", "Al", "Al", "Al", "Al", "F", "F", "F", "F", "F", "F", "F", "F", "F", "F", "F", "F", "Al", "Al", "Al", "Al", "F", "F", "F", "F", "F", "F", "F", "F", "F", "F", "F", "F", "Al", "Al", "Al", "Al", "F", "F", "F", "F", "F", "F", "Pt", "Pt", "Pt", "Pt", "Pt", "Pt", "Pt", "Pt", "Pt", "Pt", "Pt", "Pt", "Pt", "Pt", "Pt", "Pt", "Pt", "Pt", "Pt", "Pt", "Pt", "Pt", "Pt", "Pt", "Pt", "Pt", "Pt", "Pt", "Pt", "Pt", "Pt", "Pt", "Pt", "Pt", "Pt", "Pt", "Pt", "Pt", "Pt", "Pt", "Pt", "Pt", "Pt", "Pt", "Pt", "Pt", "Pt", "Pt", "Pt", "Pt", "Pt", "Pt", "Pt", "Pt", "Pt", "Pt", "Pt", "Pt", "Pt", "Pt", "Pt", "Pt", "Pt", "Pt", "Pt", "Pt", "Pt", "Pt", "Pt", "Pt", "Pt", "Pt"], "positions_angstrom": [[-9.545, -3.097, 5.5], [-21.205, -7.579, 5.5], [-5.054, 2.615, 5.503], [-16.714, -1.867, 5.503], [-7.877, 0.176, 6.797], [-19.537, -4.306, 6.797], [-4.026, -1.445, 6.904], [-15.685, -5.927, 6.904], [-11.508, 0.614, 6.903], [-23.168, -3.868, 6.903], [-1.625, 1.316, 6.797], [-13.285, -3.166, 6.797], [-11.884, -1.04, 6.922], [-23.544, -5.522, 6.922], [-5.413, -0.468, 6.921], [-17.072, -4.95, 6.921], [-6.192, 1.727, 7.905], [-17.852, -2.755, 7.905], [-10.993, -3.19, 7.902], [-22.653, -7.672, 7.902], [-3.051, -0.632, 8.058], [-14.711, -5.113, 8.058], [-0.953, 2.166, 8.077], [-12.613, -2.316, 8.077], [-6.809, -0.006, 8.078], [-18.469, -4.488, 8.078], [-10.241, 0.665, 8.059], [-21.901, -3.817, 8.059], [-7.124, -1.751, 8.369], [-18.784, -6.233, 8.369], [-2.355, 3.25, 8.37], [-14.015, -1.231, 8.37], [-1.512, 0.986, 9.309], [-13.172, -3.496, 9.309], [-8.015, 0.495, 9.309], [-19.675, -3.987, 9.309], [-11.724, -1.414, 9.477], [-23.383, -5.896, 9.477], [-7.773, -2.988, 9.477], [-19.433, -7.47, 9.477], [-1.943, -0.747, 9.477], [-13.603, -5.229, 9.477], [-5.545, -0.08, 9.477], [-17.205, -4.562, 9.477], [-4.12, 2.014, 9.749], [-15.78, -2.468, 9.749], [-9.263, -2.014, 9.749], [-20.922, -6.496, 9.749], [-10.156, 0.206, 10.578], [-21.816, -4.276, 10.578], [-3.297, -0.233, 10.578], [-14.956, -4.714, 10.578], [-7.008, -2.167, 10.929], [-18.666, -6.647, 10.928], [-4.805, 0.742, 10.844], [-16.464, -3.74, 10.843], [-10.623, -1.528, 10.843], [-22.283, -6.01, 10.844], [-2.547, 3.638, 10.929], [-14.207, -0.843, 10.93], [-11.041, -3.254, 11.038], [-22.7, -7.737, 11.042], [-6.272, 1.743, 11.04], [-17.929, -2.735, 11.037], [-5.428, -0.489, 11.978], [-17.086, -4.969, 11.978], [-11.909, -1.032, 11.978], [-23.57, -5.515, 11.978], [-4.033, 1.593, 12.241], [-15.692, -2.889, 12.242], [-23.244, -8.911, 12.307], [-11.582, -4.425, 12.305], [-7.459, 2.25, 12.306], [-19.116, -2.231, 12.303], [-9.482, -1.642, 12.243], [-21.141, -6.123, 12.245], [-8.063, 0.508, 12.479], [-19.713, -3.975, 12.468], [-1.538, 0.944, 12.48], [-13.196, -3.534, 12.478], [-2.381, 3.249, 13.473], [-14.039, -1.223, 13.471], [-7.143, -1.773, 13.471], [-18.797, -6.255, 13.468], [-10.887, -3.578, 13.573], [-22.551, -8.066, 13.577], [-8.552, -0.826, 13.427], [-20.204, -5.304, 13.421], [-2.797, 1.602, 13.427], [-14.453, -2.87, 13.423], [-6.38, 2.085, 13.576], [-18.034, -2.396, 13.572], [-3.14, 0.692, 14.726], [-14.787, -3.757, 14.74], [-9.402, -0.386, 14.737], [-21.04, -4.851, 14.736], [-19.101, 0.457, 17.462], [-16.946, -1.29, 17.468], [-21.686, -0.538, 17.478], [-19.532, -2.281, 17.456], [-24.286, -1.534, 17.471], [-22.129, -3.275, 17.473], [-26.87, -2.526, 17.468], [-24.718, -4.27, 17.454], [-29.469, -3.526, 17.477], [-27.304, -5.272, 17.471], [-32.055, -4.518, 17.46], [-29.9, -6.263, 17.456], [-34.649, -5.52, 17.48], [-32.486, -7.255, 17.467], [-37.239, -6.513, 17.458], [-35.085, -8.259, 17.461], [-39.828, -7.507, 17.482], [-37.669, -9.251, 17.46], [-17.956, -2.522, 19.744], [-17.522, 0.219, 19.748], [-20.546, -3.513, 19.746], [-20.11, -0.779, 19.744], [-23.139, -4.511, 19.744], [-22.706, -1.77, 19.75], [-25.727, -5.507, 19.744], [-25.293, -2.772, 19.745], [-28.322, -6.502, 19.745], [-27.885, -3.763, 19.748], [-30.909, -7.5, 19.743], [-30.476, -4.763, 19.744], [-33.503, -8.491, 19.745], [-33.066, -5.754, 19.747], [-36.09, -9.493, 19.743], [-35.659, -6.752, 19.744], [-38.683, -10.485, 19.744], [-38.246, -7.749, 19.746], [-18.531, -1.02, 21.988], [-16.375, -2.762, 21.988], [-21.122, -2.015, 21.988], [-18.966, -3.758, 21.988], [-23.714, -3.012, 21.988], [-21.557, -4.754, 21.988], [-26.304, -4.007, 21.988], [-24.148, -5.75, 21.988], [-28.896, -5.003, 21.988], [-26.739, -6.746, 21.988], [-31.487, -5.999, 21.988], [-29.33, -7.742, 21.988], [-34.078, -6.995, 21.988], [-31.921, -8.738, 21.988], [-36.669, -7.991, 21.988], [-34.512, -9.734, 21.988], [-39.26, -8.987, 21.988], [-37.103, -10.73, 21.988], [-19.106, 0.474, 24.255], [-16.949, -1.269, 24.255], [-21.697, -0.522, 24.255], [-19.54, -2.264, 24.255], [-24.288, -1.518, 24.255], [-22.131, -3.26, 24.255], [-26.879, -2.514, 24.255], [-24.722, -4.256, 24.255], [-29.47, -3.51, 24.255], [-27.313, -5.252, 24.255], [-32.061, -4.505, 24.255], [-29.904, -6.248, 24.255], [-34.652, -5.501, 24.255], [-32.495, -7.244, 24.255], [-37.243, -6.497, 24.255], [-35.086, -8.24, 24.255], [-39.834, -7.493, 24.255], [-37.677, -9.236, 24.255]]}, "run_times": ["search of a film's placings with PET-MAD (168 atoms): 136 s on 16 vCPUs (AMD EPYC).", "r²SCAN+rVV10 relaxation of a slab, 5 runs (72 to 168 atoms): 66 to 341 s each on 16 vCPUs (AMD EPYC, Intel Xeon).", "r²SCAN+rVV10 levels of a slab (168 atoms): 87 s on 16 vCPUs (AMD EPYC)."]}